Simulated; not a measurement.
{"step": "CCCHCH(O)O* → CHCC* + HCOO*", "face": "W(110)", "about": "Part of a network of reactions for the thermal atomic layer deposition of W on itself. The slab was cut from the crystal at rev-vdW-DF2's lattice (a = 3.172 Å), and is 6.7 Å thick, with its lowest 50% of atoms held. In rev-vdW-DF2's tests of this slab with Cl, CO and an adatom, a finer k-mesh than the energies' moved an energy of adsorption by up to 0.04 eV (2.1%), a wider cell (where the site was the same) by 0.010 eV (0.5%), and more held layers by 0.02 eV (0.8%), where the percentages are of those energies' mean size.", "method": "Plane-wave PAW DFT in our DFT code. rev-vdW-DF2 made the structures and vibrations, from starts that learned potentials proposed, and r²SCAN+rVV10, optB88-vdW and RPBE are single points on those structures. optB88-vdW is close kin to rev-vdW-DF2, so their agreement shows little, and RPBE has no dispersion, so it binds large fragments too weakly. A star marks what is adsorbed. Each fragment is alone in its cell on a clean face, where a film that grows is crowded and rough. Energies are electronic, with no zero-point energy unless they say so. The slab is W64, with its lowest 32 atoms held, in a cell of 1.14 nm² by 25 Å, with a dipole correction. Its k-mesh is 3×3 for structures and 3×3 for energies, which are extrapolated from a Gaussian smearing of 0.2 eV. Each energy had a search for lower electronic states. rev-vdW-DF2's also tested for a magnet, and the other methods have spin only where it found one. Wavenumbers are with the slab held still, so by the reduced mass the stretch of a bond to one of its atoms is too low, by up to about half where that atom is much the lighter. Reactants and products are each at their lowest found, and apart, from runs that aren't among those timed here. Atoms count as bonded within 1.22 times the sum of their covalent radii plus 0.1 Å, and hollows of different stacking aren't told apart.", "search": "The learned potential PET-MAD began 18 scans and 40 guesses with the bonds half made, and refined the lowest, which it also tried at 24 other places. Another learned potential climbed from 32 copies of the lowest tops. DFT tried 3 of the lowest paths, and a lower one may exist. Moves between sites and conformers are taken to be faster than the step. One calculator jumped between all these structures, which is the likely cause of any warning on its trajectory's energy.", "known_errors": ["Against 15 barriers of small molecules on Ru, Rh, Ir and NiAl, derived from measurements (three are those of functionals that match molecular beams, one of them RPBE), the mean absolute error was 0.41 eV (46% of the mean size) in rev-vdW-DF2, 0.50 (55%) in r²SCAN+rVV10, 0.35 (39%) in optB88-vdW and 0.16 (18%) in RPBE. On average rev-vdW-DF2 put the 7 from the gas 0.56 eV (77%) too low, the 5 splittings on the surface 0.29 eV (31%) too low and the 3 recombinations 0.28 eV (22%) too high. In rev-vdW-DF2, 29 differences between them of over 0.2 eV (0.87 on average) were 58% off, and 86% had the right sign. So rev-vdW-DF2 missed our pass mark (0.2 eV and 25%, with differences under 50% off and 85% right in sign). RPBE met it. Trends between faces are barely tested. No measured case had a halogen, a precursor or a large ligand, or was on Mo or a silicide.", "A random 162 steps were searched again on PET-MAD alone, about three times as hard and from another seed. In rev-vdW-DF2 its top was over 0.1 eV lower (about 14% of a typical barrier) in 24, and that much higher in 11. Only 10 of the lower ones were converged saddles that lead to the products, and those were at most 0.5 eV lower.", "As a test of the program alone, VASP made r²SCAN+rVV10 single points on the same structures for 1099 steps of smaller fragments without spin. Its barriers differed from our DFT code's by a mean 0.004 eV (0.6% of their mean size), and by at most 0.03."], "outcome": "The top is a saddle that was converged on DFT's forces, with a negative curvature along its mode. DFT relaxations from its two sides gave the structures before and after it. Those could stop at 0.05 eV/Å, so either may be a shelf and no true minimum.", "top_above_the_reactants_eV": {"rev-vdW-DF2": 1.27, "r²SCAN+rVV10": 1.44, "optB88-vdW": 1.19, "RPBE": 1.04, "range": "0.40 eV, 32% of their mean size (0.25 eV without RPBE)"}, "reaction_energy_eV": {"rev-vdW-DF2": 0.17, "r²SCAN+rVV10": 0.07, "optB88-vdW": 0.22, "RPBE": 0.16, "range": "0.15 eV, 97% of their mean size (0.15 eV without RPBE)", "signs": "agree"}, "rates": {"about": "By transition-state theory, at kT/h over the highest in free energy of the top and the two sides, with no tunnelling, diffusion or count of equivalent paths. Where two fragments meet, a constant is per site, and is to be multiplied by both coverages. The adsorbate's atoms vibrate harmonically on a rigid slab, with imaginary modes and those under 50 cm⁻¹ raised to that, which understates the entropy of what is loosely bound.", "°C": [200, 300, 400], "forward": {"rev-vdW-DF2_zero_point_change_to_the_top_eV": -0.09, "rev-vdW-DF2_prefactor_over_the_top_at_300_°C_per_s": "3.8e+13", "log10_rate_constant_per_s": {"rev-vdW-DF2": [0.9, 3.2, 4.8], "r²SCAN+rVV10": [-0.9, 1.7, 3.6], "optB88-vdW": [1.8, 4.0, 5.5], "RPBE": [3.3, 5.2, 6.6], "range": [4.2, 3.5, 3.0], "range_without_RPBE": [2.7, 2.3, 1.9]}}, "backward": {"rev-vdW-DF2_zero_point_change_to_the_top_eV": 0.02, "rev-vdW-DF2_prefactor_over_the_top_at_300_°C_per_s": "1.1e+13", "log10_rate_constant_per_s": {"rev-vdW-DF2": [1.1, 3.2, 4.7], "r²SCAN+rVV10": [-1.8, 0.8, 2.6], "optB88-vdW": [2.5, 4.4, 5.7], "RPBE": [3.4, 5.1, 6.3], "range": [5.2, 4.3, 3.7], "range_without_RPBE": [4.3, 3.6, 3.1]}}}, "in_rev-vdW-DF2": {"apart": {"CCCHCH(O)O*": "C to 3 W (×2); C to 1 W; O to 2 W (×2)", "CHCC*": "C to 3 W (×3)", "HCOO*": "O to 2 W (×2); C to 2 W"}, "along_the_path": {"before": {"eV_against_the_top_on_the_structures_mesh": -0.88, "parting_C3–C5_Å": 1.55, "bonded": "C to 3 W (×2); C to 1 W; O to 1 W (×2)"}, "top": {"eV_against_the_top_on_the_structures_mesh": 0.0, "parting_C3–C5_Å": 2.25, "bonded": "C to 3 W (×2); C to 1 W; O to 1 W (×2)"}, "after": {"eV_against_the_top_on_the_structures_mesh": -0.96, "parting_C3–C5_Å": 4.38, "bonded": "C to 3 W (×3); O to 1 W (×2)"}}, "at_the_top": {"bonds_to_the_slab_Å": {"C1–W(s)": [2.04, 2.22, 2.24], "C2–W(s)": [2.25, 2.26, 2.48], "C3–W(s)": [2.12], "O7–W(s)": [2.0], "O8–W(s)": [2.01]}, "own_bonds_Å": {"C1–C2": 1.39, "C2–C3": 1.39, "C3–H4": 1.09, "C5–H6": 1.1, "C5–O7": 1.31, "C5–O8": 1.31}, "bader_charge_e": -2.39, "bader_charges_e": {"C1": -0.8, "C2": -0.55, "C3": -0.28, "H4": 0.07, "C5": 1.37, "H6": 0.09, "O7": -1.14, "O8": -1.14}, "work_function_eV": {"clean": 5.02, "with_it": 4.72}, "d_band_centre_of_the_bonded_atoms_when_clean_eV": 0.0, "largest_move_of_a_slab_atom_Å": 0.19, "wavenumbers_cm-1": "427i 146 171 257 288 366 384 395 410 426 433 461 583 631 694 827 929 972 1172 1220 1325 1457 3016 3031", "structure_Å": "C1 0.00 0.00 1.37; C2 1.03 -0.90 1.59; C3 2.15 -1.50 2.16; H4 2.68 -1.13 3.04; C5 1.96 -3.68 2.68; H6 1.94 -3.50 3.77; O7 0.83 -4.01 2.12; O8 3.08 -4.12 2.17; W(s) 1.51 0.97 0.03; W(s) -0.35 -1.69 -0.02; W(s) -1.28 0.94 0.10; W(s) 2.50 -1.67 0.07; W(s) 0.54 -4.28 0.15; W(s) 3.37 -4.26 0.19"}}, "run_times": ["a search for a fragment's poses with the learned potential PET-MAD (72 atoms): 557 s on 16 vCPUs (Intel Xeon).", "a search for a step's saddles with the learned potential PET-MAD (72 atoms): 384 s on 16 vCPUs (AMD EPYC).", "rev-vdW-DF2 search for a saddle and its ends in our DFT code, with the learned potential PET-MAD choosing the steps (72 atoms): 1,959 s on 16 vCPUs (AMD EPYC).", "rev-vdW-DF2 relaxation of a slab in our DFT code (64 atoms): 78 s on 16 vCPUs (Intel Xeon).", "rev-vdW-DF2 single point on a slab in our DFT code, with a search for lower electronic states, 3 runs (64 to 72 atoms): 122 to 467 s each on 16 vCPUs (AMD EPYC, Intel Xeon).", "r²SCAN+rVV10 single point on a slab in our DFT code, with a search for lower electronic states, 2 runs (64 to 72 atoms): 151 to 185 s each on 16 vCPUs (AMD EPYC).", "optB88-vdW single point on a slab in our DFT code, with a search for lower electronic states, 2 runs (64 to 72 atoms): 45 to 49 s each on 16 vCPUs (AMD EPYC).", "RPBE single point on a slab in our DFT code, with a search for lower electronic states, 2 runs (64 to 72 atoms): 29 to 56 s each on 16 vCPUs (AMD EPYC).", "searches for saddles and their ends with a learned potential, and not DFT (72 atoms): 15 s on one shared H100.", "rev-vdW-DF2 force constants of an adsorbate by finite differences in our DFT code, 2 runs (72 atoms): 1,201 to 1,412 s each on 16 vCPUs (Intel Xeon)."]}